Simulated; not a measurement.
{"formula": "BaSnO3", "space_group": "Pm-3m", "property": "sound speeds, the Debye temperature, and rough estimates of the thermal conductivity", "method": {"name": "Christoffel's equation for sound, starting from the crystal as relaxed in rev-vdW-DF2", "program": "VASP 6.6.1", "run_in": "rev-vdW-DF2", "by_quantity": ["Debye temperature, longitudinal speed of sound, transverse speed of sound: rev-vdW-DF2, from the elastic constants"], "in_general": "The elastic constants, from strained cells in the ground state's own method, give the speeds and the Debye temperature. Cahill's model gives the conductivity of a glass, and Slack's formula a rough one for the crystal, with no scattering calculated and the anharmonicity guessed from Poisson's ratio. In our test on 51 measured crystals, with r²SCAN's elastic constants, Slack's was typically off by a factor of 2.6, either way. The ground state's own program gives the stresses. Our own scripts fit the elastic constants to them, and apply the published formulas."}, "values": {"longitudinal_sound_speed_of_a_polycrystal_in_km/s": 6.19, "shear_sound_speed_of_a_polycrystal_in_km/s": 3.67, "Debye_mean_of_the_sound_speeds_in_km/s": 4.06, "highest_sound_speed_in_any_direction_in_km/s": 6.19, "lowest_sound_speed_in_any_direction_in_km/s": 3.66, "acoustic_impedance_of_a_polycrystal_in_MRayl": 43.8, "Debye_temperature_from_the_elastic_constants_in_K": 499, "least_lattice_thermal_conductivity_at_300_K_by_Cahill's_model_in_W/(m_K)": 1.09, "lattice_thermal_conductivity_at_300_K_by_Slack's_formula_in_W/(m_K)": 34.3}, "structure": {"cell": {"a": 4.147}, "sites": [["Ba", "1a", 0, 0, 0], ["Sn", "1b", 0.5, 0.5, 0.5], ["O", "3c", 0, 0.5, 0.5]], "relaxed_in": "rev-vdW-DF2", "starting_structure": "a measured one from the Crystallography Open Database"}, "notes_on_the_results": {"notes": ["Sound, from the elastic constants by VASP's rev-vdW-DF2: in a polycrystal 6.19 km/s lengthwise and 3.67 in shear, from a bulk modulus of 144 GPa, a shear modulus of 95.2 GPa and a density of 7.08 g/cm³. Its acoustic impedance is 43.8 MRayl.", "The three waves' speeds in km/s are 6.19, 3.66 and 3.66 along a. Over all directions they range from 3.66 to 6.19.", "Debye temperature: 499 K, from a mean speed of 4.06 km/s, which is over the single crystal's directions and weights the slowest waves most.", "Cahill's model gives 1.09 W/(m K) at 300 K for the conductivity that its lattice would have as a glass, which is roughly the least that it could have.", "Slack's formula gives 34 W/(m K) at 300 K, for 5 atoms in the primitive cell and a Grüneisen parameter of 1.40, which is only guessed from Poisson's ratio, 0.23. No scattering of phonons was calculated."]}, "run_times": {"this_calculation": ["The learned potential PET-OMat, finite-difference Hessian to precondition DFT's relaxation, 2 runs (5 atoms): 1 s each on 4 vCPUs (AMD EPYC).", "VASP, rev-vdW-DF2 relaxation in a fixed cell for the elastic constants, 2 runs (5 atoms, 686 k-points, 1 step): 1.7 to 2.6 min each on 16 vCPUs (AMD EPYC).", "Together these used 69 vCPU-minutes."]}}